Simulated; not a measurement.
{"formula": "NaSbS2", "space_group": "C2/c", "property": "an insulator's quasiparticle gap, as photoemission measures it", "method": {"name": "G₀W₀, starting from the crystal as relaxed in r²SCAN", "program": "dft", "settings": {"start": "r²SCAN"}, "as_run": ["G₀W₀ from r²SCAN, by the DFT code, on the structure that r²SCAN relaxed in the DFT code, with the screening's full dependence on frequency and without spin–orbit coupling or phonons."], "by_quantity": ["band gap, least direct gap: G₀W₀ from r²SCAN"], "in_general": "One step of many-body perturbation theory corrects a starting functional's band edges for screened exchange and correlation. Excitons, phonons and spin–orbit coupling, which usually lower absorption edges, are left out. Started from r²SCAN it averaged 0.1 eV above 24 simple solids' measured gaps, and started from HSE06 0.3, scattering by 0.2. From r²SCAN, shallow filled d levels left gaps too narrow, by 1.4 eV in CuCl and 0.5 in ZnO, probably partly because our basis is incomplete. The DFT code calculates the quasiparticle levels. Our own scripts extrapolate them in plane waves and k-points, interpolate the corrections onto the crystal's denser bands, and for heavy atoms may estimate spin–orbit coupling from its effect in r²SCAN.", "caveats": ["It was published in P-1, but has C2/c within 0.1 Å."]}, "notes": ["G₀W₀ from r²SCAN, by the DFT code, on the structure that r²SCAN relaxed in the DFT code, with the screening's full dependence on frequency and without spin–orbit coupling or phonons."], "structure": {"cell": {"a": 8.285, "b": 8.328, "c": 6.863, "beta": 124.58}, "sites": [["Na", "4e", 0, 0.1343, 0.25], ["Sb", "4e", 0, 0.6015, 0.25], ["S", "8f", 0.2213, 0.4114, 0.2407]], "relaxed_in": "r²SCAN", "starting_structure": "a measured one from the Crystallography Open Database"}, "values": {"band_gap_by_G₀W₀_from_r²SCAN_in_eV": 1.99, "least_direct_gap_by_G₀W₀_from_r²SCAN_in_eV": 1.99, "excess_of_the_least_direct_gap_over_the_band_gap_by_G₀W₀_from_r²SCAN_in_eV": 0}, "notes_on_the_results": {"notes": ["Band gap by G₀W₀: 1.99 eV, direct, at the zone-boundary point k = (0, 1, 0). Other k-points, in another valley or along a flat band, lie so near an edge in energy that whether the gap is direct is too close to tell. Taken at face value, the conduction band is 0.01 eV higher at a point near k = (0.95, 0, −0.54) than at the zone-boundary point k = (0, 1, 0). In r²SCAN the conduction-band bottom is at a point near k = (0.95, 0, −0.56), where G₀W₀'s band is too near its own bottom to tell which is lower. Here k is in the reciprocal axes of the conventional cell.", "In r²SCAN, G₀W₀'s two edge states lie 1.25 eV apart. With bare exact exchange in place of r²SCAN's exchange and correlation they would lie 6.0 eV apart, so screening takes back 4.0 eV. The quasiparticles' weights Z are 0.76 at the top and 0.78 at the bottom.", "Convergence: 72 k-points, with the screening and the empty bands cut off at 100 eV, give an unconverged 1.85 eV. Extrapolating the mesh, from 36 and 72 points, changes that by 0.00 eV. Extrapolating the basis, by runs with harder PAW files and cutoffs of up to 260 eV on a coarser mesh, and by a remainder that is fitted to higher cutoffs in small cells, changes it by +0.15 eV. The numerical error is about ±0.06 eV, mostly from the basis.", "Spin–orbit coupling narrows r²SCAN's gap by 0.05 eV. Its effect varies with k, and applied point by point it would leave G₀W₀ with about 1.90 eV."], "on_the_method": {"caveats": ["The numerical error is about ±0.06 eV, mostly from the basis."], "uncertainty_of_the_calculation": {"band gap": "0.06 eV"}}}, "run_times": {"this_calculation": ["G₀W₀@r²SCAN quasiparticle energies with their ground state, 3 runs (8 atoms): from 20 s (36 k-points, 479 bands, 100 eV screening cutoff) to 36 s (72 k-points, 479 bands, 100 eV screening cutoff) on 16 vCPUs (AMD EPYC), summing to 83 s.", "G₀W₀@r²SCAN quasiparticle energies with their ground state, 3 runs (8 atoms, 4 k-points): from 13 s (479 bands, 100 eV screening cutoff) to 25 s (980 bands, 165 eV screening cutoff) on 4 vCPUs (AMD EPYC), summing to 55 s.", "r²SCAN single point with band energies, 2 runs (8 atoms, 4×4×4 k-mesh): 10 s (bands at 1 k-point) and 19 s (bands at 49 k-points) on 4 vCPUs (Intel Xeon).", "r²SCAN+SOC single point with band energies (8 atoms, 4×4×4 k-mesh, with a search for the band edges over many further k-points): 23 s on 16 vCPUs (AMD EPYC).", "Together these used 34 vCPU-minutes."]}}